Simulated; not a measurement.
{"formula": "YbAsO4", "space_group": "I4_1/amd", "property": "refractive index and optical absorption", "method": {"name": "r²SCAN by independent particles, moved to HSE06's gap, without excitons, local fields, phonons or spin–orbit coupling", "program": "dft", "known_error": "We have no test on compounds of ytterbium, and in our tests on 54 other crystals with direct gaps over 1.2 eV, it missed the refractive index measured below the gap by 3% on average."}, "notes": ["Spin–orbit coupling, which is left out, splits a partly filled f shell, and may change the gap and this spectrum markedly.", "The onsets share the error of HSE06's gap. We have no test on such magnets, and in our tests on 44 magnetic insulators of 3d metals HSE06 missed the measured gap by 0.7 eV on average.", "The remaining notes are on the crystal's structure and ground state.", "r²SCAN binds trivalent Yb too weakly, by about 0.6 eV for each Yb atom beyond its usual error, and divalent YbCl₂ by 0.4, in our tests against measurement. It also puts Yb's filled 4f levels too high, which narrows the gap of a compound of divalent Yb or closes it.", "Beside the open 4f shell of trivalent Ce, Eu or Yb, the gap in r²SCAN usually opens at the 4f levels, and was 4 to 8 times too narrow in our tests on five oxides.", "With spin–orbit coupling a gap in r²SCAN is usually too narrow, so it needn't be nearer the real one than the gap without.", "r²SCAN can choose the wrong magnetic order, or give one to a crystal that really has none."], "caution": "Some of these results are doubtful; see the notes after them.", "structure": {"origin_choice": 2, "cell": {"a": 6.985, "c": 6.245}, "sites": [["Yb", "4a", 0, 0.75, 0.125], ["As", "4b", 0, 0.25, 0.375], ["O", "16h", 0, 0.0676, 0.198]], "relaxed_in": "r²SCAN", "starting_structure": "a measured one from the Crystallography Open Database"}, "values": {"refractive_index_at_long_wavelengths": 1.72, "electronic_permittivity": 2.97, "refractive_index_at_589_nm": 1.74, "refractive_index_at_589_nm_by_polarisation": {"across c": 1.71, "along c": 1.8}, "birefringence_at_long_wavelengths": 0.087, "birefringence_at_589_nm": 0.091, "abbe_number": 78, "onset_of_direct_absorption_at_1_per_μm_eV": 5.07, "onset_above_band_gap_eV": 0.05, "onset_of_direct_absorption_at_10_per_μm_eV": 5.99, "direct_absorption_at_589_nm_per_μm": 0, "efficiency_of_an_ideal_solar_cell_0.5_μm_thick_by_direct_absorption_percent": 0.0}, "ground_state": {"method": "r²SCAN", "program": "dft", "energy_above_hull_meV_per_atom": 0, "magnetic_order": "antiferromagnetic", "kind_of_order_is_decided_in_this_method": false}, "notes_on_the_results": {"notes": ["The shift to HSE06's gap, of 4.09 eV, is probably set by d or f levels. It would then be false for the other transitions, and this spectrum far from the real one.", "Every transition is moved up by 4.09 eV, which makes the least direct gap 5.05 eV, as in HSE06. The band gap in HSE06 is 5.02 eV, and without phonons nothing is absorbed between the two.", "The transition across r²SCAN's least direct gap is forbidden or nearly so: its Kane energy 2|p|²/m is under 0.01 eV. No transition at that point up to 3.0 eV higher has a mean Kane energy of 1 eV.", "Some polarisation reaches 1 per μm at 5.05 eV, and at 5.17 eV all of them do, a spread of 0.12 eV. By axis, it is first reached at 5.16 eV across c and 5.05 eV along c.", "Up to 12 eV, the mean ε₂, smoothed, has a peak of 0.57 at 6.1 eV.", "The shift exceeds the gap that it corrects, so the strength of the absorption near the edge is uncertain. Where that absorption is strong, the index is uncertain too, even at long wavelengths. In a magnet one shift for all transitions is crude, and those within an ion's own shell, which colour many such crystals, are missing. Its magnetic order, with its orbitals, has less symmetry than the given structure, and so adds to any difference between polarisations. Domains, or warmth, would average that part out. r²SCAN misplaces the f levels of Yb, so the transitions from or to them are unreliable.", "The order of its spins splits polarisations that the given structure makes alike, so the spread of the onsets is unsure, and the birefringence may owe something to that order.", "The remaining notes are on the crystal's structure and ground state.", "The magnetic order is undecided, since the states that were compared may fill their orbitals differently."]}, "run_times": {"this_property": ["HSE06 single point with band energies (24 atoms, 32 k-points, bands at 4 k-points, spin-polarised): 64 min on 16 vCPUs (AMD EPYC).", "r²SCAN single point with independent-particle optics, 2 runs (24 atoms, 128 k-points, spin-polarised): 3.2 min (1 k-point for the optics, 51 empty bands) and 24 min (88 empty bands) on 16 vCPUs (AMD EPYC).", "Together these used 24 vCPU-hours."]}}